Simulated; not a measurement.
{"title": "A matched pair for the selective deposition of SiGe or Ge: GeH₄, with no inhibitor, on bare Si and on SiOCH", "precursor": "GeH₄ [germane]", "series": ["Selective deposition: each precursor, with no inhibitor, on two surfaces. The first is bare Si(100), with buckled dimers (p(2×2)), and the second is methylated amorphous SiO₂ (a model of SiOCH), with 2.8 Si–CH₃ and 1.4 OH per nm²", "Selective deposition: GeH₄ [germane], with no inhibitor, on two surfaces. The first is bare Si(100), with buckled dimers (p(2×2)), and the second is each member in turn"], "method": "Plane-wave PAW DFT, on periodic slabs. Learned potentials quenched any glass and proposed the poses and paths, and r²SCAN+rVV10 refined the lowest, so it gives the structures, bond lengths and charges. The other functionals' energies are single points on those structures, with hybrids only where the slab has a gap. A lower pose or path may exist, and only a few sorts of first reaction were searched.", "known_errors": "Such calculations failed our test of whether they predict a measured selectivity. A kinetic rule, which we fixed beforehand, turned their energies into a call of growth on one surface, on the other, or with no selectivity. It was right for 22 of 50 published cases (44%), where always saying “no selectivity” is right for 25. Of the 25 selective cases it got 6 and had 3 backwards, and it called 9 of the other 25 selective. Where all the functionals agreed it was right for 19 of 38. On 24 further cases it got 11, as does that same guess. This tests the slabs, the energies and that rule together, and says nothing of any one energy's accuracy. The simpler comparisons of rates that are given here weren't tested themselves, and neither they nor the methods' agreement should be read as a forecast of whether or where a film grows. Each surface is one small, ideal patch, which is taken to stay as it is. A rate is that of the most reactive site that was found, however scarce, so a face with few such sites can seem as reactive as one with many. Steps, grain boundaries, dirt, later reactions, the precursor's decomposition in the gas and the growth of nuclei are left out, so a ratio of first steps' rates isn't a film's selectivity. This method's transition states missed our check against measurements: r²SCAN+rVV10 put 18 of 19, mostly of small molecules on silicon and metals, lower against the gas than experiments do, and was off by 0.38 eV on average (76% of their mean size, or 3.7 decades in a rate at 250 °C), and rev-vdW-DF2 by 0.30 eV (59%). A second check judged r²SCAN+rVV10's mean errors by pass marks that we fixed beforehand. Its measurements are mostly of small molecules, and its desorptions mostly of weakly bound ones, near 200 K. The 55 free-energy barriers to desorption from metals were 22% off, mostly too high, which passes, but is no better than guessing one value for all (rev-vdW-DF2 was 30% off, mostly too low, and misses). Without Au and Ag r²SCAN+rVV10's error is 32%, which would miss. The 31 on bare oxides and graphite were 18% off, which passes (rev-vdW-DF2 was 29% off, and misses). The 20 prefactors of desorption were 1.5 decades off, mostly too high, which only just passes, but is no better than guessing one value for all. The 16 free-energy barriers to a first reaction on metals were 26% off, mostly too low, which misses (rev-vdW-DF2 was 26% off, mostly too low, and misses). The 14 free-energy barriers to a layer's decomposition on metals were 51% off, mostly too high, which misses, and is no better than guessing one value for all (rev-vdW-DF2 was 50% off, and misses). The worst was four times too high, in a perfect layer that left its fragments no free site, and 3 more layers gave no value. The 10 chances that a precursor reacts at a collision were 4.2 decades off, too high in 8, which misses, and is no better than guessing one value for all (rev-vdW-DF2 was 4.0 decades off, too high in 8, and misses). About half of those references are our estimates from the dose that saturates a face, whereas the calculation is for its best site. The 12 chances that H₂ or CH₄ reacts at a collision with a metal were 1.6 decades off, too high in 12, which passes (rev-vdW-DF2 was 1.0 decades off, too high in 10, and passes). The 43 full layers' densities were 27% off, which misses. On metals the outcome was right for 42 of 43 molecules that react on heating, and 18 of 27 that leave whole, which misses. Another 5 of its slowest cases hadn't ended. No rate was checked for a precursor of Mo, Ru or Hf, on a native oxide, or for any precursor on a layer. The SiOCH slab may not be in its lowest form. ", "definitions": "Energies are electronic ones, in eV, with no zero-point term. A binding energy, a top and a reaction energy count from the surface and the molecule apart, and are negative where they lie lower. A reaction's top is its highest saddle, or what stands in for one, and its products may lie higher still. Its barrier is that top above the whole molecule's bound state, as it's given. No barrier was searched between that state and the gas or a path's start, so the desorption barrier is taken as the binding's size. A reaction's values are those of the site where its path was followed, and its product may lie lower at another. A table of the fastest reaction's rates takes each method's own fastest at each temperature. A star marks what is bound to the surface, and ·H a molecule or ligand that has taken up a hydrogen.", "rates": {"about": "Rates are by transition-state theory, from each named method's energies on r²SCAN+rVV10's structures, with a value for each temperature. The spread is the range of the methods' logarithms. rev-vdW-DF2 and optB88-vdW are close kin, so their agreement shows little. Gases are ideal, with their translation, rigid rotation, symmetry number and spin. Calculated vibrations are r²SCAN+rVV10's harmonic ones, of the whole molecule and of the surface's light atoms that it engages. A small imaginary one counts as real, and any under 50 cm⁻¹ is raised to that. Estimated vibrations come from a rule of ours, which turns a gas's rigid motions into soft vibrations and is fitted to calculated ones, so their prefactors are only typical ones. On 919 calculated states, most of them outside that fit, it misses the free energy's thermal part by 12% on average (about 13-fold in a rate at 280 °C), and by far more with bulky ligands, so it's shifted to match a like calculated state where there is one. Every site is taken to cover 0.2 nm², to match the calculated one, to ignore its neighbours and to trap each molecule that strikes it while it's empty. Desorption follows from that by detailed balance. “At once” marks a constant over kT/h, about 10¹³ s⁻¹, where this theory fails and no spread is given. A reaction's rate is how fast an unreacted site is converted for good, if that were its only reaction. A product can fall back until its by-product leaves, or until a further step uses it up, which is assumed to take a second. Only the time that a site spends unreacted is counted, so a rate can exceed that step's. The rate includes the wait for a molecule, so it can't exceed the collisions, and methods that all reach that limit may still differ on the barrier. Tunnelling, other conformers and a weakly bound molecule's free gliding are left out, so the spread isn't the whole error. These are single steps on an ideal face, and not rates of growth.", "celsius": [400, 500, 600], "pressures_Pa": {"precursor": 10}}, "surfaces": {"bare Si": {"is": "bare Si(100), with buckled dimers (p(2×2))", "note": "The p(2×2) buckling stands in for the real face's closely related c(4×2).", "slab's_band_edges_from_the_vacuum_eV": {"r²SCAN+rVV10": {"highest_filled": -5.35, "lowest_empty": -4.9}, "HSE06-D3(BJ)": {"highest_filled": -5.51, "lowest_empty": -4.7}}}, "SiOCH": {"is": "methylated amorphous SiO₂ (a model of SiOCH), with 2.8 Si–CH₃ and 1.4 OH per nm²", "note": "This is one patch of 1.5 nm² of one glass, whose sites differ from each other and from other patches'. It has strained small rings, and hollows about 5 Å deep. Its methyls are all on top, where a real low-k film also has them inside, and often pores.", "slab's_band_edges_from_the_vacuum_eV": {"r²SCAN+rVV10": {"highest_filled": -7.73, "lowest_empty": -1.43}, "HSE06-D3(BJ)": {"highest_filled": -8.57, "lowest_empty": -1.24}}}}, "precursor_on_the_clean_surfaces": {"bare Si": {"cell": "1.18 nm², 72 atoms before the gas, 2×2 k-points and 510 eV", "doubts": ["Scissions were searched for within a row of dimers. One across the trough between two rows is given only if a pose fell that way, and its top might be lower, as one molecule's was by 0.25 eV."], "whole_molecule": {"held_by": "one of its H, which bridges to the face's Si", "shortest_distances_Å": {"its H to the face's Si": 1.78}, "its_most_stretched_bond": "Ge–H, by 7%", "binding_energy_eV": {"r²SCAN+rVV10": -0.48, "rev-vdW-DF2": -0.42, "optB88-vdW": -0.48, "HSE06-D3(BJ)": -0.6, "spread": "0.18 eV (38%)"}, "vibrations": "calculated", "desorption": {"log10_prefactor_per_second_at_500_C": 14.4, "log10_rate_constant_per_second": {"r²SCAN+rVV10": [11.8, 12.2, 12.4], "rev-vdW-DF2": [12.2, 12.5, 12.7], "optB88-vdW": [11.9, 12.2, 12.4], "HSE06-D3(BJ)": [10.9, 11.4, 11.7], "spread": [1.3, 1.1, 1.0]}}}, "fastest_reaction_by_r²SCAN+rVV10_at_500_C": {"equation": "GeH₄ → GeH₃* + H* (one of its paths)", "sort": "scission of its Ge–H bond", "lengths_at_its_top_Å": {"Ge–H, parting": 1.81, "Ge–Si, forming": 2.97, "H–Si, forming": 1.6}, "barrier_eV": {"r²SCAN+rVV10": 0.35, "rev-vdW-DF2": 0.37, "optB88-vdW": 0.39, "HSE06-D3(BJ)": 0.4, "spread": "0.05 eV (14%)"}, "top_eV": {"r²SCAN+rVV10": -0.13, "rev-vdW-DF2": -0.06, "optB88-vdW": -0.09, "HSE06-D3(BJ)": -0.21, "spread": "0.15 eV (115%)"}, "reaction_energy_eV": {"r²SCAN+rVV10": -2.37, "rev-vdW-DF2": -2.14, "optB88-vdW": -2.23, "HSE06-D3(BJ)": -2.42, "spread": "0.28 eV (12%)"}, "vibrations": "calculated", "log10_prefactor_per_second_at_500_C": 12.4}, "log10_rate_of_the_fastest_reaction_per_site_per_second": {"r²SCAN+rVV10": [2.4, 2.3, 2.0], "rev-vdW-DF2": [1.8, 1.8, 0.9], "optB88-vdW": [2.1, 2.0, 1.4], "HSE06-D3(BJ)": [2.9, 2.8, 2.4], "spread": [1.1, 1.0, 1.5]}, "other_reactions": [{"equation": "GeH₄ → GeH₃* + H* (one of its paths)", "doubts": ["Some of these results are doubtful; see the notes after them."], "r²SCAN+rVV10": {"reaction_energy_eV": -2.2}, "notes_on_the_results": {"doubts": ["No path was found.", "Its reaction energy is that of a lower form of the product, to which no way was calculated."]}}]}, "SiOCH": {"cell": "1.45 nm², 109 atoms before the gas, 1×1 k-points and 540 eV", "whole_molecule": {"held_by": "no bond or hydrogen bond, going by distances", "shortest_distances_Å": {"its H to the face's H": 2.29}, "bader_charge_of_the_bound_molecule_e": 0.02, "binding_energy_eV": {"r²SCAN+rVV10": -0.29, "rev-vdW-DF2": -0.29, "optB88-vdW": -0.42, "HSE06-D3(BJ)": -0.4, "ωB97M-V": -0.33, "spread": "0.13 eV (45%)"}, "vibrations": "calculated", "desorption": {"log10_prefactor_per_second_at_500_C": 13.4, "log10_rate_constant_per_second": {"r²SCAN+rVV10": [12.5, 12.6, 12.7], "rev-vdW-DF2": [12.5, 12.6, 12.7], "optB88-vdW": [11.5, 11.8, 12.0], "HSE06-D3(BJ)": [11.6, 11.9, 12.1], "ωB97M-V": [12.2, 12.3, 12.4], "spread": [1.0, 0.8, 0.7]}}}, "fastest_reaction_by_r²SCAN+rVV10_at_500_C": {"equation": "O–H* + GeH₄ → O–GeH₃* + H₂", "sort": "exchange of its H with the face's O–H", "lengths_at_its_top_Å": {"O–H, parting": 1.28, "Ge–H, parting": 1.85, "H–H, forming": 0.95, "Ge–O, forming": 2.15}, "barrier_eV": {"r²SCAN+rVV10": 2.03, "rev-vdW-DF2": 1.95, "optB88-vdW": 2.0, "HSE06-D3(BJ)": 2.13, "ωB97M-V": 2.22, "spread": "0.27 eV (13%)"}, "top_eV": {"r²SCAN+rVV10": 1.73, "rev-vdW-DF2": 1.66, "optB88-vdW": 1.58, "HSE06-D3(BJ)": 1.73, "ωB97M-V": 1.88, "spread": "0.30 eV (17%)"}, "reaction_energy_with_the_by_product_in_the_gas_eV": {"r²SCAN+rVV10": -0.29, "rev-vdW-DF2": -0.28, "optB88-vdW": -0.41, "HSE06-D3(BJ)": -0.28, "ωB97M-V": -0.29, "spread": "0.13 eV (45%)"}, "desorption_barrier_of_the_by_product_eV": {"r²SCAN+rVV10": 0.06, "rev-vdW-DF2": 0.07, "optB88-vdW": 0.09, "HSE06-D3(BJ)": 0.08, "ωB97M-V": 0.07, "spread": "0.03 eV"}, "vibrations": "calculated", "log10_prefactor_per_second_at_500_C": 11.4}, "log10_rate_of_the_fastest_reaction_per_site_per_second": {"r²SCAN+rVV10": [-11.0, -9.3, -8.0], "rev-vdW-DF2": [-10.5, -8.8, -7.6], "optB88-vdW": [-9.8, -8.3, -7.1], "HSE06-D3(BJ)": [-10.9, -9.3, -8.0], "ωB97M-V": [-12.1, -10.3, -8.9], "spread": [2.3, 2.0, 1.8]}, "other_reactions": [{"equation": "GeH₄ → GeH₃* + H*, with the H going to the face's O, opening one of the face's Si–O bonds", "doubts": ["Some of these results are doubtful; see the notes after them."], "r²SCAN+rVV10": {"top_eV": 2.57, "reaction_energy_eV": 0.42}, "notes_on_the_results": {"doubts": ["A path with a saddle 0.17 eV lower was passed over, for its poorer product or its other stages.", "Its reaction energy is that of a lower form of the product, to which no way was calculated."]}}]}}, "comparison": {"about": "These are calculated steps on ideal slabs, and no forecast of whether or where a film grows, even where the methods agree. A rule that we built on such steps called 22 of 50 published cases of selective deposition rightly (44%), where always saying “no selectivity” gets 25. What follows comes from the same states as the rates above. The precursor's uptake is how often an empty site gains it for at least a second. Where the bound molecule stays that long, every collision is assumed to count, less any that a calculated saddle before that state turns back. Otherwise it's the collisions times the chance of its likeliest reaction that leaves its central atom there. It has a range where a product can fall back or carry that atom off, or where the whole molecule, if it ignored its neighbours, would fill most sites but leaves within a second, as the further step that uses that state up takes a second or no time. Where r²SCAN+rVV10 has a by-product leave within that second, its calculated exit is the further step, and gives no range.", "log10_of_the_precursor's_uptake_on_bare Si_over_that_on_SiOCH": {"r²SCAN+rVV10": [13.4, 11.6, 10.0], "rev-vdW-DF2": [12.3, 10.6, 8.5], "optB88-vdW": [11.9, 10.3, 8.5], "HSE06-D3(BJ)": [13.9, 12.1, 10.3], "spread": [2.0, 1.8, 1.8]}, "at_500_C": "By r²SCAN+rVV10, on bare Si the precursor is taken up by reacting (GeH₄ → GeH₃* + H* (one of its paths)), at about 10^2 s⁻¹. On bare Si a reaction whose path wasn't found could be faster. On SiOCH the precursor is taken up by reacting (O–H* + GeH₄ → O–GeH₃* + H₂), at about 10^-9 s⁻¹. Its calculated uptake is at least tenfold faster on bare Si by all 4 methods."}, "run_times": {"about": "Measured hours of all the calculations that this pair draws on, most of which other records share. A card is a GPU.", "programs": ["dft", "dft", "PET-MAD-S 1.6.0", "simple-dftd3 1.7"], "r²SCAN+rVV10": {"core_hours": 75.1}, "rev-vdW-DF2": {"core_hours": 6.0}, "optB88-vdW": {"core_hours": 6.51}, "HSE06-D3(BJ)": {"core_hours": 21.94}, "ωB97M-V": {"core_hours": 35.5, "card_hours": 0.01}, "searches, and other runs": {"core_hours": 54.75, "card_hours": 0.07}}}